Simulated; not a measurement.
{"material": "amorphous Si₈₉P₁₁ oxide", "nominal_atomic_percent": {"O": 67.27, "P": 3.6, "Si": 29.13}, "how_its_cells_were_made": "The learned potential PET-MAD-S 1.6 cooled 6 melts of about 100 atoms (starting temperature 4300 to 4400 K) at 95 to 98 K/ps, with its pressure corrected to DFT's, to 45% of their starting temperature, and then to 300 K in a few ps. VASP, in r²SCAN+rVV10 without spin, then relaxed each glass's atoms and volume at 0 K. Springs kept the hot anions from pairing. So fast a quench leaves more disorder than a real glass has, and the composition may really crystallise or unmix.", "cell": "Number 2 of 6. One cell's values scatter about the glass's.", "atoms_in_the_cell": {"O": 68, "P": 4, "Si": 29}, "structure": {"method": "A learned potential's quench, last relaxed in r²SCAN+rVV10 by our DFT code.", "cubic_cell_side_angstrom": 11.496, "positions_angstrom": {"O": [[0.5, 8.63, 4.07], [4.47, 2.31, 0.96], [10.66, 2.7, 1.28], [9.02, 5.5, 10.65], [5.75, 0.52, 2.4], [4.34, 5.96, 8.89], [6.59, 9.08, 11.19], [1.96, 4.7, 9.68], [6.19, 8.54, 7.7], [3.13, 0.31, 1.91], [8.43, 7.88, 9.77], [5.43, 3.9, 7.69], [6.8, 2.24, 6.17], [8.35, 0.39, 1.66], [5.0, 11.46, 11.45], [6.79, 5.18, 0.43], [4.65, 9.11, 1.48], [8.31, 7.38, 0.82], [1.03, 10.33, 2.28], [4.44, 2.88, 5.41], [4.07, 9.08, 10.36], [4.56, 4.39, 10.88], [5.01, 6.98, 11.46], [1.71, 9.47, 11.28], [1.46, 2.6, 8.18], [6.98, 5.73, 8.98], [10.86, 1.1, 7.65], [7.19, 2.71, 2.3], [2.58, 4.45, 6.34], [11.22, 3.41, 4.36], [9.36, 6.19, 8.01], [0.95, 1.25, 3.19], [0.15, 5.23, 7.09], [9.71, 5.42, 5.48], [10.12, 0.81, 11.16], [4.97, 7.33, 3.31], [1.56, 9.25, 6.34], [6.32, 11.16, 6.29], [4.1, 5.23, 4.39], [5.86, 6.25, 6.69], [8.69, 2.06, 8.58], [10.86, 7.67, 6.35], [2.42, 7.22, 10.33], [3.16, 9.44, 3.74], [2.93, 2.39, 10.33], [7.54, 0.42, 10.68], [0.9, 0.91, 0.61], [2.16, 6.6, 7.86], [8.77, 4.94, 1.91], [8.6, 3.55, 4.17], [1.14, 1.69, 5.74], [2.19, 9.18, 8.81], [5.76, 11.11, 8.94], [9.76, 2.99, 6.48], [7.61, 0.71, 4.14], [4.64, 1.34, 7.42], [2.29, 3.32, 3.97], [7.15, 7.93, 5.29], [4.54, 5.22, 1.83], [9.02, 9.9, 11.49], [8.83, 0.66, 6.42], [2.4, 7.84, 2.2], [1.58, 6.72, 5.39], [1.7, 0.01, 7.7], [5.56, 2.06, 10.06], [0.28, 2.63, 10.48], [3.93, 10.29, 7.13], [6.6, 5.11, 3.42]], "P": [[9.46, 1.74, 7.39], [6.44, 7.7, 6.53], [2.53, 8.8, 10.28], [11.18, 1.84, 0.22]], "Si": [[5.17, 11.29, 7.45], [8.13, 8.58, 11.2], [3.34, 3.96, 4.99], [8.76, 0.01, 0.14], [0.73, 8.1, 5.57], [5.22, 5.45, 0.4], [7.25, 1.11, 2.62], [1.64, 3.1, 9.69], [1.52, 0.33, 2.0], [10.36, 6.17, 6.76], [2.37, 10.07, 7.46], [5.99, 0.5, 10.26], [8.29, 5.75, 0.6], [4.57, 0.73, 1.33], [7.35, 0.78, 5.72], [8.47, 6.31, 9.34], [3.89, 8.38, 2.71], [5.11, 5.71, 3.26], [0.99, 2.41, 4.29], [0.94, 1.36, 7.29], [9.86, 3.85, 5.1], [4.39, 2.79, 10.91], [2.76, 6.05, 9.24], [5.64, 5.43, 8.14], [7.78, 4.1, 2.91], [1.67, 9.07, 3.04], [5.33, 2.62, 6.72], [1.63, 5.7, 6.64], [5.1, 8.58, 0.02]]}}, "density": {"method": "The volume that VASP's r²SCAN+rVV10 gave after the learned potential's quench.", "known_error": "It was 4% from the measured density (root mean square) in 45 oxide glasses and dense films.", "g_per_cm3": 2.21}, "thermal_conductivity": {"method": "Calculated by the harmonic theory of Allen and Feldman, in r²SCAN+rVV10 without spin, by our plane-wave PAW DFT code. That relaxed the cell's atoms again at its volume, to 0.003 eV/Å, and found its force constants by perturbation theory, at 500 eV and Γ. They were interpolated to 4×4×4 wavevectors, with the long-ranged forces of the Born charges. A mode's diffusivity sums its couplings to the others by the heat flux, and we gave that sum's delta function a Gaussian's standard deviation of 1.5 meV, which is four spacings of the lower half of the modes. The modes have Bose–Einstein statistics, and the structure is frozen at every temperature. Anharmonicity, the long free paths of sound waves, any electrons' heat and a film's interfaces are left out.", "known_error": "It usually reads low, and it failed its check on films. For about 55 bulk oxide glasses at room temperature, it gave a median 0.8 of the measured value, and 0.65 to 1.1 for eight in ten. About a quarter of those were measured as diffusivities, which we multiplied by our own heat capacities. For 19 oxide and nitride films the median was 0.8 too, but that range was 0.5 to 1.6, and it predicted the changes between one laboratory's films no better than assuming none. In–Zn and In–Ga–Zn oxides read 0.45 to 0.75, and no oxide of Hf or Zr could be checked. Other temperatures are nearly unchecked, and the cold values can be much lower still, as Si₃N₄'s was at 100 K.", "at_300_k_w_per_m_k": 0.842, "along_x_y_and_z_at_300_k_w_per_m_k": [0.856, 0.815, 0.853], "by_temperature_w_per_m_k": {"100 K": 0.422, "150 K": 0.584, "200 K": 0.696, "250 K": 0.779, "300 K": 0.842, "400 K": 0.93, "500 K": 0.986, "600 K": 1.02}}, "dielectric_response": {"method": "Perturbation theory in r²SCAN+rVV10 by our DFT code, on a shifted 2×2×2 mesh, with the ions' part from the harmonic modes at Γ. One soft mode can dominate that part in a cell.", "known_error": "These weren't themselves checked against measurements. In 356 oxide cells both constants were a median 2% above those of a method in VASP, whose static constant erred by about 25% against measured oxides. That one was 1.6 to 1.8 times too high for five of nine films with much La or Zr, and only 0.4 to 0.6 of the four highest measured constants, those of Nb₂O₅, SrTa₂O₆, LaLuO₃ and a bismuth borate.", "electronic_dielectric_constant": 2.14, "static_dielectric_constant": 3.75, "mean_born_charges_e": {"O": -1.55, "P": 3.1, "Si": 3.22}}, "run_times": ["r²SCAN+rVV10 relaxation, perturbation theory with a field and Allen–Feldman sums in our DFT code (101 atoms): 314 s on 16 vCPUs (AMD EPYC)."]}